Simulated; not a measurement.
{"formula": "Mg2PtGa8", "space_group": "P4/mmm", "property": "electric field gradients and quadrupole couplings", "method": {"name": "r²SCAN", "program": "dft", "known_error": "These runs use's own PAW data, which differ from the ground state's."}, "notes": ["The gradients are for atoms at rest. Vzz is the tensor's principal value of largest size. A coupling is the size of eQVzz/h, for the isotope's tabulated quadrupole moment Q (Stone, IAEA, INDC(NDS)-0833, 2021). A site's number counts its element's sites in the structure's order.", "Spin–orbit coupling is left out, which can move the gradients at and beside Pt. In our tests it moved some heavy elements' by next to nothing, and Bi's in Bi₂Se₃ by over half.", "We haven't compared a gradient at Pt with measurement, so the known error doesn't cover it."], "caution": "Some of these results are doubtful; see the notes after them.", "structure": {"cell": {"a": 4.237, "c": 10.839}, "sites": [["Mg", "2g", 0, 0, 0.3182], ["Pt", "1a", 0, 0, 0], ["Ga", "2e", 0, 0.5, 0.5], ["Ga", "2h", 0.5, 0.5, 0.3049], ["Ga", "4i", 0, 0.5, 0.134]], "relaxed_in": "r²SCAN", "starting_structure": "a calculated one from the Alexandria database"}, "values": {"sites": {"Mg": {"Vzz_1e21_V_per_m2": 0.37, "asymmetry": 0.0, "isotope": "25Mg", "quadrupole_coupling_size_MHz": 1.79, "highest_NQR_line_MHz": 0.537}, "Pt": {"Vzz_1e21_V_per_m2": 5.03, "asymmetry": 0.0, "Vzz_axis": "along c"}, "Ga1": {"Vzz_1e21_V_per_m2": 3.06, "asymmetry": 0.92, "isotope": "69Ga", "quadrupole_coupling_size_MHz": 12.6, "highest_NQR_line_MHz": 7.17}, "Ga2": {"Vzz_1e21_V_per_m2": 0.25, "asymmetry": 0.0, "isotope": "69Ga", "quadrupole_coupling_size_MHz": 1.02, "highest_NQR_line_MHz": 0.508}, "Ga3": {"Vzz_1e21_V_per_m2": 8.47, "asymmetry": 0.51, "isotope": "69Ga", "quadrupole_coupling_size_MHz": 35.0, "highest_NQR_line_MHz": 18.3}}}, "ground_state": {"method": "r²SCAN", "program": "dft", "energy_above_hull_meV_per_atom": 97, "magnetic_order": "none"}, "notes_on_the_results": {"notes": ["At Pt, a coarser mesh of k-points changes the gradient by 24%.", "By Löwdin's projections in the DFT code, Pt's d orbitals hold 8.97 electrons, and dxy + dx²−y² − (dxz + dyz)/2 − dz² is −0.02, with z along the axis of Vzz. These counts move charge from anions to cations, so they compare only between sites with like neighbours, and to about 0.03 electron. A positive imbalance makes Vzz more positive, but uneven p orbitals, which aren't counted, often outweigh it.", "The gradient at Pt is what is left of large parts that cancel.", "At Mg, Ga1, Ga2 and Ga3, a coarser mesh of k-points may change the gradient by up to a quarter, or by 0.04 × 10²¹ V/m² where it is small.", "Where the asymmetry is near 1, Vzz's sign and axis say little."]}, "run_times": {"this_property": ["r²SCAN single point with electric field gradients (11 atoms, 968 k-points): 53 s on 4 vCPUs (Intel Xeon).", "r²SCAN single point with electric field gradients on a coarser k-mesh as a check (11 atoms, 432 k-points): 30 s on 4 vCPUs (Intel Xeon).", "r²SCAN single point (11 atoms, 432 k-points): 26 s on 4 vCPUs (AMD EPYC).", "Together these used 7.3 vCPU-minutes."]}}